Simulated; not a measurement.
{"film": "amorphous InGaZnO₄", "defect": "one added F", "series": "Added F atoms in amorphous InGaZnO₄, from site to site", "method": "Plane-wave PAW DFT in our DFT code, at the one k-point (¼, ¼, ¼) and at the film's own fixed lattice. r²SCAN found the structures, with the middle of a smooth cutoff at 330 eV in the searches and then at 540 eV. HSE06, DD-PBE0 and HISS are single points at those structures, at 510 eV. DD-PBE0 has 1/ε∞ = 0.276 of exact exchange, by the film's calculated ε∞, and HISS is a double range-separated hybrid. An even number of electrons was relaxed without spin, and then tested for a lower magnetic state in r²SCAN, but not in the hybrids. \"HSE06, relaxed\" is no single point, but has each structure converged again in HSE06. At each charge DFT relaxed starting structures about the site. Where a first round of those gave a form of the wanted sort, with an even number of electrons, a learned potential proposed more. The lowest form of that sort was taken, which needn't be the lowest in the cell. Where hops were searched, it then settled, step by step, into any lower minimum that it reaches with its charge kept, either over less than 0.2 eV or, if that minimum is no hop away, by a way no higher than its lowest hop. The film wasn't annealed about it. Only the ion F⁻ was searched, between the film's atoms or in the place of an O that it pushes out. The first starts lay within about 3.5 Å of the chosen O, and were followed wherever they relaxed to. A formation energy has the Fermi level at the same method's conduction edge, counts F from ½F₂ at rest, and has Kumagai and Oba's correction for a charge's images. The edges are from a 2×2×2 mesh through Γ. Electrons that spread over more than a quarter of the atoms are the band's, and give no value. Atoms' charges and spins, lengths and harmonic wavenumbers are r²SCAN's, the last with all but the defect's own atoms held. A free energy adds the ideal gases, those atoms' modes and an O₂'s spin states, less the chosen O's three modes for each O of the film that those atoms include or replace, and no other change in the film's vibrations or edges. To see whether the glass itself had relaxed, each of r²SCAN's forms was undone and relaxed, which can miss a gain. A form one hop away wasn't, and may include one. It's the end of a hop that was recorded, and others may end lower. In, Ga and Zn count as bonded to O, F or N within 2.65, 2.35 and 2.5 Å, and to Cl within 0.35 more. Two anions are bonded within 2.1 Å, or 2.3 with Cl. A metal's count of O leaves out an added O₂. Its bond to O is broken or made if it passes that length by 0.15 Å on both sides. Coordinates are in Å from the middle of the defect's anions, or from the O that has most of a lone hole, as are a form's distances to the chosen site and to other forms. The film's change leaves out any atom that is added or taken out, with its bonds.", "film's_making": "The film is modelled by 8 cubic, periodic and stoichiometric cells of 168 atoms, with no surface and no hydrogen of their own. A learned potential cooled each from a melt, at 10 K/ps from 1,900 to 700 K, at no pressure. r²SCAN relaxed the cells to zero pressure, though a cube keeps a shear stress of about 1 GPa, and aged them: it put a vacancy (neutral, and +2) or a proton at each O, or a hydride beside each metal atom, relaxed, undid that and relaxed again, and kept any form that was over 0.04 eV lower with no O–O or metal–metal bond. A wider search can still find lower ones. A sputtered or ALD film isn't made so, and its structure may differ.", "known_errors": "At 30 sites of ten such defects in three compositions, r²SCAN's search was repeated with up to twice the starts and other random shakes. Of their 55 forms, 51 kept their energy within 0.05 eV. The other four differed by 0.3 to 0.5 eV (20 to 35% of r²SCAN's mean gap), two each way, so a search can miss a lower form. In cells four times as large, relaxed again in r²SCAN at the lower cutoff and with no new search, 55 formation energies moved by 0.13 eV, and 39 levels by 0.12 (root mean squares; both about 9% of that gap). Those of charged added O, of two holes and of two trapped electrons moved by up to 0.5. At the same structures, 16 r²SCAN levels differed in VASP by 0.04 eV, and 47 formation energies by 0.08 (root mean squares; 3 and 6% of that gap).", "lab_check": "No energy or level of this defect in an amorphous film was compared with a measurement, so those and their trends with composition are unchecked. In crystals, the enthalpies of making ZnF₂ and GaF₃ from their metals' oxides and F₂, with O₂ given off, were compared with measured ones, at 298 K and with r²SCAN's harmonic modes. HSE06's were 2.5% off (0.05 eV for each F; a root mean square), within our bar of 0.2 eV, r²SCAN's and DD-PBE0's 3%, and HISS's 6%. HSE06's gap of amorphous InGaZnO₄ is 21% under measured ones, and DD-PBE0's and HISS's are 8 to 9% over.", "cell": {"atoms": "In24 Ga24 Zn24 O96", "side_Å": 12.96, "film's_density_g/cm³": 5.84}, "site": "cell 4, site 92, an O that was chosen at random, apart from its cell's others", "cell's_gap_eV": {"r²SCAN": 1.54, "HSE06": 2.65, "DD-PBE0": 3.6, "HISS": 3.55, "HSE06, relaxed": 2.73}, "calculated_static_permittivity_in_the_correction": 13.1, "charges": [{"charge": "−1", "starting_structures": "45", "it_is": "a fluoride ion", "its_anions": [{"atom": "F", "its_metals_(and_how_many_O_each_has)": "Ga at 1.94 Å (4 O), Zn at 2.00 Å (3 O)", "Bader_charge_e": -0.8}], "from_the_chosen_site_Å": 5.79, "film's_change": {"furthest_move": "Zn by 1.08 Å", "move_over_0.5_Å": "3 Zn and 1 O", "bonds_broken": "4 Zn–O", "bonds_made": "4 Zn–O"}, "atoms_within_3.5_Å_xyz": "F 0.00 0.00 0.00; Ga 1.51 -0.12 -1.22; Zn -0.40 0.46 1.90; O 1.06 1.82 -1.36; O -2.15 -1.33 0.62; O 2.51 -0.91 0.08; O 0.74 -1.13 -2.56; O 0.19 -1.22 2.64; Zn 1.72 -1.97 1.48; O 1.01 1.75 2.33; In 1.26 2.80 0.54; Zn -0.72 1.91 -2.41; O -2.16 1.28 1.95; Zn -1.12 -2.39 1.81", "its_own_atoms'_wavenumbers_cm⁻¹": [446, 243, 195], "formation_energy_eV": {"r²SCAN": -3.2, "HSE06": -3.18, "DD-PBE0": -3.63, "HISS": -3.84, "HSE06, relaxed": -3.2}, "of_which_the_images'_correction_in_r²SCAN_eV": 0.09, "to_add_for_a_free_energy_eV": {"against": "1 bar of F₂", "100 °C": 0.33}}], "notes": ["At charge −1, this is the form into which it settled while its hops were searched, 0.03 eV under the first search's lowest in r²SCAN.", "At charge −1, the film doesn't go back once the defect is undone, but in r²SCAN stays 0.17 eV over where it began."], "note_on_the_runs": "A run of rough relaxations has up to four, with the time of all and the steps of the longest.", "run_times": ["rough r²SCAN relaxations of a search, in our DFT code, 15 runs (168 to 169 atoms): 55 to 1,683 s each on 4 vCPUs (AMD EPYC, Intel Xeon).", "relaxations with a learned potential, and not DFT (169 atoms): 7 s on one shared H100.", "r²SCAN relaxation and single point, in our DFT code, 3 runs (168 to 169 atoms): 219 to 241 s each on 8 vCPUs (AMD EPYC).", "single points in HSE06, DD-PBE0, HISS, with the search for lower states, in our DFT code, 2 runs (169 atoms): 47 to 72 s each on one H100.", "HSE06 relaxation and single point, in our DFT code, 2 runs (169 atoms): 23 to 24 s each on one H100.", "r²SCAN force constants by finite differences, in our DFT code, 3 runs (168 to 169 atoms): 241 to 413 s each on 8 vCPUs (AMD EPYC, Intel Xeon).", "the molecule F₂ in each method, with its modes, in our DFT code (2 atoms): 120 s on 8 vCPUs (AMD EPYC).", "r²SCAN relaxation and single point, in our DFT code (168 atoms): 13 s on one H200.", "single points in HSE06, DD-PBE0, HISS, with the search for lower states, in our DFT code (168 atoms): 51 s on one H200.", "HSE06 relaxation and single point, in our DFT code (168 atoms): 25 s on one H200.", "single points in r²SCAN, HSE06, DD-PBE0, HISS, with the search for lower states, in our DFT code (168 atoms): 118 s on one H200.", "single points in HSE06, with the search for lower states, in our DFT code (168 atoms): 38 s on one H200."]}